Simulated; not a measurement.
{"formula": "Ba3Sr3Sb2N2", "space_group": "P6_3/mmc", "property": "point defect", "of": {"defect": "Li on Sr's site"}, "method": {"name": "r²SCAN+rVV10 supercell at one k-point, searched from several starting structures in PBEsol, relaxed in VASP, given its energies by single points in our DFT code, corrected for its size, and set against HSE06's band edges", "program": "VASP 6.6.1 for the supercells' structures, with our DFT code for their energies, our DFT code for the band edges and the permittivity, and pydefect 0.10.1 for the correction", "known_error": "Twenty-four acceptors' levels were 0.26 eV from measured ones on average, and mostly too deep; formation energies were 0.5 eV off for Schottky and Frenkel pairs, nearly all in halides, and a like calculation of neutral oxygen vacancies was 0.8 eV off. All those tests but the oxygen vacancies' had VASP's energies for the supercells, and not our DFT code's. The cells weren't relaxed again in our DFT code, which would usually change the energies only slightly."}, "notes": ["Charges from +3 to −1 were calculated, in a supercell of 60 atoms whose images lie 12.6 Å apart. There, at one mean-value k-point, away from Γ, VASP relaxed 18 defect structures with PBEsol, and then, with r²SCAN+rVV10, the best at each charge that the defect held. A relaxation stops, often at its first step in the second functional, once it is predicted to gain under 4 meV more in the first or 8 meV in the second, and that gain is counted. One that runs out of steps may have up to 50 meV left. The size correction (after Kumagai and Oba) uses a static permittivity of 28 to 36 by axis.", "N₂ is taken as no richer than at 1000 K and 1 bar, and all else is at 0 K.", "Only the nearest neighbours are listed, so longer bonds may be left out.", "The remaining notes are on the crystal's structure and ground state.", "Without spin–orbit coupling, a narrow gap in r²SCAN+rVV10 of a compound of Sb, Te, Hg or Tl can be too wide as well as too narrow."], "caution": "Some of these results are doubtful; see the notes after them.", "structure": {"cell": {"a": 7.428, "c": 12.553}, "sites": [["Ba", "6h", 0.8277, 0.6554, 0.25], ["Sr", "6g", 0.5, 0, 0], ["Sb", "2a", 0, 0, 0], ["Sb", "2c", "1/3", "2/3", 0.25], ["N", "4f", "1/3", "2/3", 0.6147]], "relaxed_in": "r²SCAN+rVV10", "starting_structure": "a calculated one from the Materials Project"}, "values": {"host_band_gap_eV": 1.34, "stable_charges": null, "transition_levels": [{"charges": "0/-1", "above_valence_band_eV": null, "below_conduction_band_eV": null}], "formation_energy_with_fermi_level_at_valence_band_top_eV": {"+1": null, "0": 1.45, "-1": 1.45}, "formation_energy_with_fermi_level_in_mid_gap_eV": null, "growth_for_these_energies": {"favours_the_defect": "most", "chemical_potentials_from_elements_at_0_K_eV": {"Li": -0.27, "Sr": -0.79}, "in_equilibrium_with": ["the phases into which the crystal would decompose, in its place", "N₂ gas at 1000 K and 1 bar", "solid Ba₃SbN from the Materials Project", "solid Sr₃SbN from the Materials Project", "solid Li₃N from the Materials Project", "solid LiBaSb from the Materials Project"]}}, "ground_state": {"method": "r²SCAN+rVV10", "program": "our DFT code", "energy_above_hull_meV_per_atom": 12, "magnetic_order": "none"}, "notes_on_the_results": {"notes": ["Aligned by the mean electrostatic potential, HSE06's valence-band top lies 0.32 eV below r²SCAN+rVV10's, and its conduction-band bottom 0.14 eV above r²SCAN+rVV10's, whose gap is 0.88 eV with the supercell's settings. These values leave out spin–orbit coupling, which narrows the ground state's gap by 0.06 eV. Unless it is said below, a deep level stays put while those edges move, so its depth changes by that edge's shift.", "The formation energies and levels are from single points in our DFT code with r²SCAN+rVV10, at the same k-point, on the structures that VASP relaxed: the perfect cell's and the defect's at charges of +3, +2, +1, 0 and −1. The elements' energies are our DFT code's too, as the chemical potentials are. The structures, the spins, the orbitals that decide which states count and the band masses are VASP's. So are r²SCAN's own gap and band edges above.", "It isn't known whether the defect can turn positive.", "At a charge of −1, it has 2 N at 2.37 to 2.42 Å, where Sr had 2 N at 2.58 Å.", "At a charge of +1 it or the atoms near it can rearrange, but the best such structure that was found didn't come out stable: it has 1 N at 2.02 Å, where Sr had 2 N at 2.58 Å (of which 1 N is now 5.32 Å away), and lies 0.8 Å off the site, and one N atom has moved 2.8 Å away from the defect's site, and two N have formed a bond of 1.37 Å.", "These energies put the crystal 12 meV per atom above its competing phases of other formulas, which is within the functional's error, so it is taken as level with them, which narrows the chemical potentials' range or fixes them.", "With two or more holes, this defect may have a lower structure than the search found, since the atoms around it can then bond or move in more ways than were tried. So the values that this is likeliest to change aren't given, and the others are for the structures that were found."]}, "run_times": {"this_property": ["Our DFT code, r²SCAN single point, 2 runs (20 atoms): 14 s (18 k-points) and 14 s (75 k-points) on 4 vCPUs (Intel Xeon 6975P-C).", "Our DFT code, r²SCAN single point with band energies, 2 runs (20 atoms, 75 k-points): 14 s (bands at 3 k-points) and 87 s (bands at 48 k-points) on 4 vCPUs (Intel Xeon).", "Our DFT code, HSE06 single point with band energies (20 atoms, 48 k-points, bands at 2 k-points): 4.2 min on 32 vCPUs (Intel Xeon).", "Our DFT code, r²SCAN single point with band energies (20 atoms, 48 k-points, bands at 4 k-points): 29 s on 4 vCPUs (Intel Xeon).", "Our DFT code, r²SCAN DFPT Γ-point phonons, permittivity and Born charges with their ground state (20 atoms, 75 k-points, further k-points of its own for the field's response): 6.2 min on 16 vCPUs (Intel Xeon).", "pydefect, finite-size charge corrections, 20 runs: 2 to 4 s each on 4 vCPUs (AMD EPYC), summing to 51 s.", "Our DFT code, r²SCAN+rVV10 single point, 6 runs (60 atoms, 1 k-point): from 45 s to 3.7 min (spin-polarised, charged cell) on 4 vCPUs (Intel Xeon), summing to 9.2 min.", "Our DFT code, r²SCAN+rVV10 single point with band energies (20 atoms, 48 k-points, bands at 4 k-points): 21 s on 4 vCPUs (Intel Xeon).", "Its runs, timed or not, include those on the perfect crystal, and any on an element, but not those behind its hull of competing phases."]}}